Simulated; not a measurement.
{"formula": "Ba2GaGeN", "space_group": "P2_1/m", "property": "point defect", "of": {"defect": "B on Ge's site"}, "method": {"name": "HSE06 supercell at one k-point, with the atoms held where r²SCAN+rVV10 left them after a search in PBEsol, and corrected for its size", "program": "VASP 6.6.1, with our DFT code for the band gap and the permittivities, and pydefect 0.10.1 for the correction", "known_error": "Only two deep acceptors' levels were checked, which were 0.06 and 0.13 eV deeper than measured; those tests had no host whose gap r²SCAN closes."}, "notes": ["Charges from +1 to −1 were calculated, in a supercell of 50 atoms whose images lie 10.6 Å apart. There, at one mean-value k-point, away from Γ, VASP relaxed nine defect structures with PBEsol, and then, with r²SCAN+rVV10, the best at each charge that the defect held. A relaxation stops, often at its first step in the second functional, once it is predicted to gain under 4 meV more in the first or 8 meV in the second, and that gain is counted. One that runs out of steps may have up to 50 meV left. The size correction (after Kumagai and Oba) uses a static permittivity of 16 to 39 by axis, from our DFT code's perturbation theory with r²SCAN. That functional gives this crystal a direct gap of only 0.51 eV, so the permittivity is a rough one, from a coarse k-mesh that avoids the points of high symmetry.", "Only the nearest neighbours are listed, so longer bonds may be left out."], "caution": "Some of these results are doubtful; see the notes after them.", "values": {"host_band_gap_eV": 0.38, "stable_charges": [0, -1], "transition_levels": [{"charges": "0/-1", "above_valence_band_eV": 0.37, "below_conduction_band_eV": 0.01}]}, "structure": {"cell": {"a": 7.246, "b": 4.184, "c": 9.265, "beta": 108.86}, "sites": [["Ba", "2e", 0.1887, 0.25, 0.3819], ["Ba", "2e", 0.2033, 0.25, 0.9609], ["Ga", "2e", 0.5398, 0.25, 0.754], ["Ge", "2e", 0.6575, 0.25, 0.297], ["N", "2e", 0.8146, 0.25, 0.8281]], "relaxed_in": "r²SCAN+rVV10", "starting_structure": "a measured one from the Crystallography Open Database"}, "ground_state": {"method": "r²SCAN+rVV10", "program": "our DFT code", "energy_above_hull_meV_per_atom": 0, "magnetic_order": "none"}, "notes_on_the_results": {"notes": ["VASP then ran HSE06 on three of the defect's structures and on the perfect cell, with the atoms held. Those are the states that were stable in r²SCAN or might become so, and the hybrid hasn't tested any other charge. The valence-band top is the perfect cell's highest level, moved by r²SCAN's step from its k-point to the true top, and the gap of 0.4 eV is HSE06's by our DFT code.", "As the Fermi level rises through the gap, the defect's charge goes from 0 to −1. (0/−1) lies 0.37 eV above the valence-band top and 0.01 eV below the conduction-band bottom. No positive state was found to be stable in the gap (though the crossing (+1/0) lies only 0.35 eV inside the valence band).", "Counting from the valence-band top, the study from r²SCAN+rVV10's energies, in the same gap, has (0/−1) at 0.35 eV.", "At a charge of −1, it has 2 Ga at 2.14 Å and 2 Ba at 3.42 Å, where Ge had 2 Ga at 2.49 Å and 2 Ba at 3.51 Å. At a charge of 0, with one unpaired electron and 55% of the atoms' spin on one B, it has 2 Ga at 2.11 Å and 2 Ba at 3.59 to 3.62 Å, where Ge had 2 Ga at 2.49 Å and 2 Ba at 3.51 Å, and lies 0.5 Å off the site.", "Not every starting structure settled in the search for a distortion that traps a hole at a charge of −1, so a lower state at a charge of 0 may have been missed.", "The level (0/−1) lies so near the conduction-band bottom that the charge −1 may not be stable.", "In r²SCAN+rVV10 the crystal's bands meet or nearly do, so its step to the valence-band top is rough.", "The remaining notes are on the crystal's structure and ground state.", "In r²SCAN+rVV10, a gap as narrow as this crystal's is often half the real one, or less."]}, "run_times": {"this_property": ["Our DFT code, r²SCAN single point, 2 runs (10 atoms): 8 s (36 k-points) and 14 s (144 k-points) on 4 vCPUs (AMD EPYC).", "Our DFT code, r²SCAN single point with band energies (10 atoms, 96 k-points, bands at 160 k-points): 14 s on 16 vCPUs (AMD EPYC).", "Our DFT code, r²SCAN single point with band energies, 2 runs (10 atoms, 96 k-points): 13 s (bands at 15 k-points) and 14 s (bands at 22 k-points) on 4 vCPUs (AMD EPYC).", "Our DFT code, HSE06 single point with band energies, 4 runs (10 atoms, 70 k-points): from 3.0 min (bands at 2 k-points) to 6.0 min (bands at 14 k-points) on 16 vCPUs (AMD EPYC), summing to 18 min.", "Our DFT code, r²SCAN single point with band energies (10 atoms, 72 k-points, bands at 4 k-points): 13 s on 4 vCPUs (AMD EPYC).", "Our DFT code, r²SCAN DFPT permittivity and Born charges with their ground state (10 atoms, 36 k-points): 2.1 min on 16 vCPUs (AMD EPYC).", "Our DFT code, r²SCAN DFPT Γ-point phonons with their ground state (10 atoms, 36 k-points): 7.4 min on 16 vCPUs (AMD EPYC).", "pydefect, finite-size charge corrections, 13 runs: 2 to 4 s each on 4 vCPUs (AMD EPYC), summing to 35 s.", "Its runs, timed or not, include those on the perfect crystal, and the semilocal search for the defect's structures."]}}